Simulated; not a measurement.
{"formula": "YIr2Si2", "space_group": "I4/mmm", "property": "phonon-limited electrical resistivity", "method": {"name": "Harmonic phonons and their coupling to the electrons by linear response in PBEsol, with spin–orbit coupling, and then the Boltzmann equation, whose result our own script scales to the converged plasma energy", "program": "dft", "known_error": "In our tests on 16 heavy metals it gave 0.6 to 1.3 times the measured resistivities, and typically 0.85 times."}, "notes": ["The mesh of phonons stands for a supercell 11 Å wide. The electrons' smearing of 0.4 eV, with which the phonons were calculated, can hide a weak charge-density wave. For the sums over the Fermi surface, the phonons and their coupling were interpolated onto a much denser mesh.", "The resistivity that is given without an axis is the inverse of the conductivity's mean over directions, the mean free path is a mean too, and the plasma energy a root mean square.", "In our tests on 19 superconductors, which were without spin–orbit coupling, λ in PBEsol missed the value inferred from experiment by a factor of 1.4 on average.", "It's in PBEsol since we don't run r²SCAN's linear response with spin–orbit coupling."], "caution": "Some of these results are doubtful; see the notes after them.", "values": {"resistivity_300K_microohm_cm": 19, "resistivity_by_axis_300K_microohm_cm": {"a": 27, "c": 12}, "resistivity_rise_300K_percent_per_K": 0.38, "resistivity_77K_microohm_cm": 2.7, "resistivity_of_8nm_wire_along_best_of_three_axes_300K_microohm_cm": 21, "current_weighted_mean_free_path_300K_nm": 9.7, "drude_lifetime_300K_fs": 14, "electronic_thermal_conductivity_by_wiedemann_franz_300K_W_per_m_K": 39, "plasma_energy_eV": 4.3, "plasma_energy_by_axis_eV": {"a": 3.7, "c": 5.3}, "root_mean_square_fermi_speed_1e6_m_per_s": 0.52, "states_of_both_spins_at_fermi_level_per_eV_per_atom": 0.42, "electron_phonon_coupling_lambda": 0.32, "transport_electron_phonon_coupling": 0.33, "phonon_energy_below_which_half_of_the_transport_coupling_lies_meV": 17, "phonon_energy_below_which_half_of_the_resistivity_at_77K_lies_meV": 16}, "structure": {"cell": {"a": 4.061, "c": 9.936}, "sites": [["Y", "2a", 0, 0, 0], ["Ir", "4d", 0, 0.5, 0.25], ["Si", "4e", 0, 0, 0.3778]], "relaxed_in": "r²SCAN", "starting_structure": "a calculated one from the Materials Project"}, "ground_state": {"method": "r²SCAN", "program": "dft", "energy_above_hull_meV_per_atom": 0, "magnetic_order": "none"}, "notes_on_the_results": {"notes": ["The values aren't for the structure given, but for the one to which it relaxes again in PBEsol without spin–orbit coupling, where its volume is 1.5% smaller.", "The density of states is averaged over much less than 0.1 eV, and a mean over that range differs from it.", "In μΩ cm, the resistivity is 1207 times the transport coupling, λ_tr, over the square of the plasma energy in eV, times 0.92 for how fully 300 K excites the phonons, and times 0.96 for the rest: the current favours the states that scatter least, and the bands change within kT of the Fermi level. The rise with temperature and the value at 77 K are by Ziman's formula, which at 77 K lay 10 to 80% above the full Boltzmann equation in our tests.", "The wire is a square one along c, the best of three directions at right angles, whose walls scatter every electron diffusely. Wires in other directions may differ: in our two tests on cubic metals, they gave up to 7% more in NiAl, and about twice as much in ReO₃.", "The mean free path isn't scaled to the converged plasma energy, and its convergence with the mesh for the Fermi surface wasn't checked. With an eighth of the points on the mesh for the Fermi surface, the resistivity comes out within 1%, and the wire's differs by 1%. The full mesh's density of states is within 3% of the converged one. The phonons' own mesh wasn't refined. At q = (0.5, 0, 0.5) in the reciprocal axes of the cell that is given, where a distortion would double the primitive cell, the phonons are merely interpolated, so an instability there could be missed.", "The Fermi level lies on a narrow peak, where the density of states is 25% above its mean over about 0.2 eV either way. The smeared phonons don't feel that peak, and scattering would wash it out, so λ may be too high.", "The remaining notes are on the crystal's structure and ground state.", "Learned potentials relaxed some other structures of this formula and put them higher, and DFT didn't calculate them, so one may still be lower."]}, "run_times": {"this_property": ["PBEsol single point, 2 runs (5 atoms): 4 s (128 k-points) and 6 s (1,125 k-points) on 4 vCPUs (AMD EPYC).", "PBEsol relaxation (5 atoms, 512 k-points, 5 steps): 8 s on 4 vCPUs (AMD EPYC).", "PBEsol+SOC DFPT electron–phonon coupling with its ground state, Boltzmann resistivity and Eliashberg equations (5 atoms, 432 k-points, 16-point q-mesh, 8,192-point fine k- and q-mesh): 1.8 h on 60 vCPUs (Intel Xeon).", "Together these used 107 vCPU-hours."]}}